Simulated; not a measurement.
{"formula": "FeSb3(PO4)6", "space_group": "R3", "property": "magnetic ground state among collinear orders", "method": {"name": "r²SCAN+U (U = 2.5 eV on Fe)", "program": "dft", "known_error": "On oxides and halides with a U in our tests, it told rightly whether a magnet has a net moment or is an antiferromagnet in 158 of 184, missed measured ordered moments by 0.3 μB on average, and gave an order to 10 of 11 that really have none. Its competing phases and elements may have used any of our builds. Put on one zero, their energies agreed within 0.13 meV per atom in nine of ten, but about one magnetic run in fifty ended in another state."}, "notes": ["The moments are spins alone, and a site's is that within a sphere whose radius is about 0.4 of its atom's shortest bond.", "A label such as O1 counts that element's sites, in the structure's order.", "The values with spin–orbit coupling rest on a further run, with no atom moved and the spins started along c. All the others leave it out.", "In our tests on oxides, the gap in r²SCAN with a U missed measured ones by 0.5 eV on average, and was about as often too wide as too narrow."], "caution": "Some of these results are doubtful; see the notes after them.", "structure": {"cell": {"a": 8.29, "c": 22.41}, "sites": [["Fe", "3a", 0, 0, -0.0006], ["Sb", "3a", 0, 0, 0.2087], ["Sb", "3a", 0, 0, 0.5079], ["Sb", "3a", 0, 0, 0.715], ["P", "9b", 0.0418, 0.6669, 0.2743], ["P", "9b", 0.0488, 0.3788, 0.7743], ["O", "9b", 0.0084, 0.2006, 0.0504], ["O", "9b", 0.0371, 0.8288, 0.9477], ["O", "9b", 0.0805, 0.8597, 0.5582], ["O", "9b", 0.0925, 0.8692, 0.2583], ["O", "9b", 0.1489, 0.6881, 0.3329], ["O", "9b", 0.1669, 0.4689, 0.4365], ["O", "9b", 0.193, 0.4421, 0.826], ["O", "9b", 0.1929, 0.4462, 0.1246]], "relaxed_in": "r²SCAN+U (U = 2.5 eV on Fe)", "starting_structure": "a calculated one from the Alexandria database"}, "values": {"magnetic_order": "ferromagnetic", "kind_of_order_is_decided_in_this_method": false, "net_moment_μB_per_formula_unit": 5.0, "magnetisation_T": 0.13, "site_moments_μB": {"Fe": 4.1, "O1": 0.06, "O2": 0.06}, "with_spin_orbit": {"sizes_of_spin_moments_μB": {"Fe": 4.1}, "net_spin_moment_μB_per_formula_unit": 5.0}, "without_it_on_the_same_k_points": {"sizes_of_spin_moments_μB": {"Fe": 4.1}, "net_spin_moment_μB_per_formula_unit": 5.0}, "list_of_orders": [{"order": "spins opposed in 2/3 of the Fe–Fe pairs at 8.29 Å and 2/3 at 8.87 Å", "energy_meV_per_magnetic_atom": -0.1}, {"order": "spins opposed in 2/3 of the Fe–Fe pairs at 8.29 Å and 1/3 at 8.87 Å", "energy_meV_per_magnetic_atom": -0.1}, {"order": "spins opposed in none of the Fe–Fe pairs at 8.29 Å and all at 8.87 Å", "energy_meV_per_magnetic_atom": -0.1}, {"order": "parallel spins", "energy_meV_per_magnetic_atom": 0}]}, "ground_state": {"method": "r²SCAN+U", "program": "dft", "energy_above_hull_meV_per_atom": 0}, "notes_on_the_results": {"notes": ["By their coarse meshes of k-points, the list's energies can be several meV off.", "The magnetic order is undecided, since the lowest states are too close to rank with confidence. One of them has opposed spins and no net moment, and the values are for another. The spins lie 8.3 Å or more apart and hardly couple, so they would be paramagnetic at all but the lowest temperatures.", "No state is clearly lower than this one, of those found from five collinear starts. The list's distances and energies, per Fe, are from rougher runs with fewer k-points, on the structure relaxed from parallel spins. With the full k-points, and relaxed only where that promised a gain, the best other state lies 0.1 meV per Fe lower. That is so slight that parallel spins are shown by convention. The list leaves out the state without moments, which lies at +3450."]}}